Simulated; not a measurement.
{"formula": "BaRuO3", "space_group": "P6_3/mmc", "property": "orbital make-up of the electronic states", "method": {"name": "r²SCAN, with Löwdin's projections of the states", "program": "our DFT code", "known_error": "In our tests on 61 crystals, our DFT code and VASP agreed within 0.05 eV on a centre and 1 point on a share nine times in ten, but another choice of orbitals often changes a share by 10 to 60% of itself, and typically moves a centre by 0.1 eV, or by 0.3 for an early metal's d and 0.7 for a metal's p."}, "notes": ["Our DFT code projects the states on free atoms' orbitals, made orthogonal by Löwdin's method, and our own script averages over energy, so counts and shares are approximate.", "A shell's centre is the mean energy of the middle 80% of its filled states, over all its element's atoms, and its marks are the means around their 10% and 90% points. Its count includes its share of the bonds, so a formally empty shell has one too.", "What a shell has below the lowest energy that is counted, as in the 2s bands of N, O and F, is left out, so its count can be short.", "Energies are from the Fermi level, and states are counted down to −12 eV, or −17 for Ba 5p. A shell may have gaps between its marks, so its centre is a mean and needn't be a level. Weight in a distant band can pull a mark far out, and the centre too.", "Densities of states are of both spins, and are converged to about 5%, except beside narrow peaks and in dips. Those at the Fermi level are averaged over about 0.1 eV, so beside a steep edge they take in its tail.", "The rest of the states lies in shells that aren't named, such as most elements' outer s, or in no orbital, as between the atoms. Most metals' empty p shells aren't projected on, so their neighbours' counts and shares take in part of that weight.", "The empty d shell of Ba is projected on for the shares, and not for the counts.", "The d shell of Ba is wide enough to take in part of the neighbours' states, so its weight at the Fermi level can be too high.", "These states are calculated without spin–orbit coupling, which would split Ba 5p.", "The remaining notes are on the crystal's structure and ground state.", "Without a U, r²SCAN can turn an insulating oxide or halide with moments into a metal.", "r²SCAN can give a metal moments that are too large, or that the real one lacks, and can choose the wrong order."], "caution": "The crystal's structure or ground state is in some doubt; see the notes after the results.", "structure": {"cell": {"a": 5.748, "c": 9.54}, "sites": [["Ba", "2a", 0, 0, 0], ["Ba", "2c", "1/3", "2/3", 0.25], ["Ru", "4f", "1/3", "2/3", 0.6152], ["O", "6g", 0.5, 0, 0], ["O", "6h", 0.821, 0.642, 0.25]], "relaxed_in": "r²SCAN", "starting_structure": "a calculated one from the Materials Project"}, "values": {"filled_shells": {"Ba 5p": {"electrons_per_atom": 5.9, "centre_eV": -12.45, "lower_mark_eV": -12.8, "upper_mark_eV": -11.1}, "Ru 4d": {"electrons_per_atom": 5.9, "centre_eV": -4.06, "lower_mark_eV": -7.1, "upper_mark_eV": -0.6}, "O 2p": {"electrons_per_atom": 4.9, "centre_eV": -4.29, "lower_mark_eV": -6.8, "upper_mark_eV": -1.9}}, "states_at_the_fermi_level_per_eV_per_atom": 0.33, "mean_states_per_eV_per_atom_in_ranges_from_the_fermi_level": {"−1.5 to 0 eV": 0.39, "−0.3 to 0 eV": 0.28, "0 to 0.3 eV": 0.32, "0 to 1.5 eV": 0.27}, "shares_at_the_fermi_level_percent": {"Ru 4d": 68, "O 2p": 28, "Ba 5d": 2, "the rest": 2}, "states_at_the_fermi_level_per_eV_per_atom_of_its_element": {"Ba 5d": 0.033, "Ru 4d": 1.13, "O 2p": 0.16}}, "ground_state": {"method": "r²SCAN", "program": "our DFT code", "energy_above_hull_meV_per_atom": 0, "magnetic_order": "antiferromagnetic"}, "notes_on_the_results": {"notes": ["Within 1.5 eV of the Fermi level the density of states, per eV and atom and averaged over about 0.1 eV, is highest (0.76) at −0.85 eV. It stays above half of that from −1.13 to −0.73 eV. Unaveraged, it is under 0.002, as in a gap or a very light band, from about +1.08 to +1.38 eV.", "The remaining notes are on the crystal's structure and ground state.", "The Ru ions lie on a symmetry axis and, by a rough count from the net moment, may have their d level partly filled, and no run started from a Jahn–Teller distortion that alternates from ion to ion. So r²SCAN could have missed a gap that needs such a distortion, or an order of the orbitals or charges.", "The ground state leaves out spin–orbit coupling, which is strong on Ru, and can change or remove the moments, and with them the order and any gap."]}, "run_times": {"this_property": ["Our DFT code, r²SCAN single point with density of states, 2 runs (20 atoms, 196 k-points, 1,183-point k-mesh for the density of states, spin-polarised): 33 to 79 s each on 16 vCPUs (AMD EPYC).", "Of these, the runs added for the analysis of the shells used 8.8 vCPU-minutes.", "Of these, the runs added for the analysis of the Fermi level used 21 vCPU-minutes."]}}